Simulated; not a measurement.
{"formula": "Na3Ca2PaTe6", "space_group": "C2/m", "property": "spin–orbit splittings at the band edges", "method": {"name": "r²SCAN with spin–orbit coupling", "program": "dft", "known_error": "In our tests on 11 semiconductors with no atom heavier than tellurium, r²SCAN's split-off energies were typically 5% under the measured ones (in Carrier and Wei, arXiv:cond-mat/0403409), while its gaps are usually too narrow, and its spin splittings have had only one test against measurement (Sakano et al., arXiv:1205.3005)."}, "notes": ["The bands, and so the gap, were made self-consistent with spin–orbit coupling, with no atom moved.", "The crystal has an inversion, which with time reversal keeps every level twofold, so no band's spins are split.", "Coordinates of k are in the reciprocal axes of the conventional cell.", "The remaining notes are on the crystal's structure and ground state.", "Few compounds of Pa have been made, so a missing competing phase is likelier than usual.", "The gap in r²SCAN+rVV10 is typically 20 to 30% too narrow, by our tests.", "With spin–orbit coupling a gap in r²SCAN+rVV10 is usually too narrow, so it needn't be nearer the real one than the gap without."], "structure": {"cell": {"a": 7.726, "b": 13.381, "c": 7.81, "beta": 109.28}, "sites": [["Na", "2a", 0, 0, 0], ["Na", "4g", 0, 0.3297, 0], ["Ca", "4h", 0, 0.1664, 0.5], ["Pa", "2d", 0, 0.5, 0.5], ["Te", "4i", 0.2608, 0, 0.7361], ["Te", "8j", 0.2385, 0.3404, 0.7375]], "relaxed_in": "r²SCAN+rVV10", "starting_structure": "a calculated one from the Alexandria database"}, "values": {"r²SCAN_gap_without_the_coupling_eV": 1.41, "r²SCAN_gap_with_the_coupling_eV": 1.2, "valence_top_at": "Γ", "conduction_bottom_at": "zone-boundary point k = (0, 0, 0.5)", "valence_spin_splitting_meV": 0, "valence_spin_splitting_coefficient_α_eV_Å": 0, "conduction_spin_splitting_meV": 0, "conduction_spin_splitting_coefficient_α_eV_Å": 0}, "ground_state": {"method": "r²SCAN+rVV10", "program": "dft", "energy_above_hull_meV_per_atom": 0, "magnetic_order": "none"}, "notes_on_the_results": {"notes": ["Without the coupling, neither edge is a threefold level that lies clear of the other bands, so no split-off energy is given."]}, "run_times": {"this_property": ["r²SCAN single point, 2 runs (12 atoms): 17 s (3×3×3 k-mesh) and 41 s (96 k-points) on 4 vCPUs (Intel Xeon).", "r²SCAN single point with band energies (12 atoms, 3×3×3 k-mesh, bands at 82 k-points): 22 s on 16 vCPUs (Intel Xeon).", "r²SCAN single point with band energies, 2 runs (12 atoms, 3×3×3 k-mesh): 39 s (bands at 30 k-points) and 43 s (bands at 35 k-points) on 4 vCPUs (Intel Xeon).", "r²SCAN+SOC single point with band energies (12 atoms, 3×3×3 k-mesh, with a search for the band edges over many further k-points): 11 s on 16 vCPUs (AMD EPYC).", "Together these used 18 vCPU-minutes."]}}